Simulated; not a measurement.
{"formula": "Mo2CoNi6", "space_group": "C2/m", "property": "magnetic ground state among collinear orders", "method": {"name": "r²SCAN", "program": "dft", "known_error": "On metals of V to Ni other than oxides and halides in our tests, it told rightly whether a magnet has a net moment or is an antiferromagnet in 82 of 96, made strong magnets' net moments 14% too large on average, and gave moments to 13 of 22 that have no magnetic order. Its competing phases and elements may have used any of our builds. Put on one zero, their energies agreed within 0.13 meV per atom in nine of ten, but about one magnetic run in fifty ended in another state."}, "notes": ["The moments are spins alone, and a site's is that within a sphere whose radius is about 0.4 of its atom's shortest bond.", "A label such as Ni1 counts that element's sites, in the structure's order.", "r²SCAN puts the magnetic metals Cr, Fe and Co too low in energy beside many of their compounds, so one that has been made can seem unstable, most of all where that element is among its competing phases.", "Plain r²SCAN's moments in the antiferromagnetic metals that we tested were about right where the measured ones are large, but 1 to 2 μB too high where those are about 2 μB or less. Plain r²SCAN also gives moments, small or large, to many metals that have no magnetic order."], "caution": "Some of these results are doubtful; see the notes after them.", "values": {"magnetic_order": "antiferromagnetic", "kind_of_order_is_decided_in_this_method": false, "net_moment_μB_per_formula_unit": 0.0, "site_moments_μB": {"Mo": [0.07, -0.07], "Co": [1.36, -1.36], "Ni1": [0.18, -0.18], "Ni2": [0.04, -0.04], "Ni3": [0.16, -0.16]}, "list_of_orders": [{"order": "the ground state's order (spins opposed in none of the Co–Co pairs at 3.60 Å, none at 5.66 Å and all at 5.68 Å)", "energy_meV_per_magnetic_atom": -0.6}, {"order": "parallel spins", "energy_meV_per_magnetic_atom": 0}, {"order": "spins opposed in none of the Co–Co pairs at 3.60 Å, none at 5.66 Å and half at 5.68 Å", "energy_meV_per_magnetic_atom": 0.9}, {"order": "spins opposed in none of the Co–Co pairs at 3.60 Å, half at 5.66 Å and all at 5.68 Å", "energy_meV_per_magnetic_atom": 9.3}, {"order": "spins opposed in all of the Co–Co pairs at 3.60 Å, all at 5.66 Å and half at 5.68 Å", "energy_meV_per_magnetic_atom": 11.3}]}, "structure": {"cell": {"a": 10.767, "b": 3.599, "c": 5.659, "beta": 108.78}, "sites": [["Mo", "4i", 0.4408, 0, 0.6733], ["Co", "2a", 0, 0, 0], ["Ni", "4i", 0.1103, 0, 0.6707], ["Ni", "4i", 0.2229, 0, 0.3316], ["Ni", "4i", 0.3322, 0, 0.001]], "relaxed_in": "r²SCAN", "starting_structure": "a calculated one from the Alexandria database"}, "ground_state": {"method": "r²SCAN", "program": "dft", "energy_above_hull_meV_per_atom": 97}, "notes_on_the_results": {"notes": ["By their coarse meshes of k-points, the list's energies can be several meV off.", "The magnetic order is undecided, since the lowest states are too close to rank with confidence. One of them has a net moment of 2.6 μB per formula unit, and the values are for another. Spins are parallel out to 5.66 Å, and opposed in all of the Co–Co pairs at 5.68 Å and in all at 6.68 Å. The spins form alternating (100) layers, 5.1 Å apart.", "This is the lowest state found from ten collinear starts. The list's distances and energies, per Co, are from rougher runs with fewer k-points, on the structure relaxed from parallel spins. With the full k-points, and relaxed only where that promised a gain, this state lies 2.4 meV per Co below parallel spins. Relaxing this order promised next to no gain, so its structure is the one to which the parallel start relaxed. The list leaves out further states, from +10.1 up."]}}